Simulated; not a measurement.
{"formula": "CaAu4In", "space_group": "Cmcm", "property": "Bader charges", "method": {"name": "r²SCAN, with Bader's analysis of the density", "program": "our DFT code", "known_error": "In our tests on over 100 crystals, our DFT code's and VASP's mean charges of an element differed by 0.01 e in the median, and by about 0.3 e at most, in perchlorates, where our DFT code's match a calculation with all the electrons."}, "notes": ["Sites are numbered by element in the order of the structure's list, and are given only where an element's atoms differ by 0.05 e or more.", "A Bader charge is not an oxidation state: in a salt it's usually smaller, and in an alloy it also counts how the atoms share the space.", "Our own script averages the atoms' charges, and gives any maximum of the density on a bond between two like atoms of a non-metal or metalloid to those atoms.", "Electrons between the atoms, as in an electride, count as an atom's unless the density has a maximum there.", "The values leave out spin–orbit coupling."], "values": {"mean_charges_e": {"Ca": 1.46, "Au": -0.54, "In": 0.71}, "charges_of_unlike_sites_e": {"Au1": -0.4, "Au2": -0.32, "Au3": -0.72}, "mean_basin_volumes_Å3": {"Ca": 13.1, "Au": 23.1, "In": 19.8}}, "structure": {"cell": {"a": 4.055, "b": 18.335, "c": 6.746}, "sites": [["Ca", "4c", 0, 0.403, 0.25], ["Au", "4a", 0, 0, 0], ["Au", "4c", 0, 0.5657, 0.25], ["Au", "8f", 0, 0.1554, 0.0445], ["In", "4c", 0, 0.741, 0.25]], "relaxed_in": "r²SCAN", "starting_structure": "a calculated one from the Alexandria database"}, "ground_state": {"method": "r²SCAN", "program": "our DFT code", "energy_above_hull_meV_per_atom": 44, "magnetic_order": "none"}, "run_times": {"this_property": ["Our DFT code, r²SCAN single point with Bader charges (12 atoms, 360 k-points): 15 s on 16 vCPUs (AMD EPYC)."]}}